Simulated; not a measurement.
{"formula": "YV6Sn2Ge4", "space_group": "P6/mmm", "property": "Mössbauer parameters", "of": {"nucleus": "119Sn"}, "method": {"name": "r²SCAN", "program": "dft", "known_error": "In our tests its isomer shifts missed 27 measured ones by 0.12 mm/s on average, and its splittings were typically a quarter off, and too large for tin(II)."}, "notes": ["The parameters are for atoms at rest. Velocities are for the γ ray of 23.87 keV. The splitting has the sign of eQVzz, for the excited level's tabulated quadrupole moment Q of −132 mb (Stone, IAEA, INDC(NDS)-0833, 2021).", "The isomer shift is against CaSnO₃ or SnO₂, from the density at the nucleus by a straight line that is fitted to the measured shifts of 27 sites. How well it ranks similar crystals hasn't been tested.", "Spin–orbit coupling is left out, which can move the gradients at and beside Sn. In our tests it moved some heavy elements' by next to nothing, and Bi's in Bi₂Se₃ by over half.", "The remaining notes are on the crystal's structure and ground state.", "r²SCAN puts grey tin, the reference for Sn, about 0.1 eV per atom too far below white tin, the metal (against the real difference in Mehl et al., arXiv:2010.07168). So a metal's formation energy can be about 0.1 eV too high for each Sn atom, as our fit to measured intermetallics also finds, with a wide scatter. That changes its energy above the hull only where elemental Sn is a competing phase."], "values": {"sites": {"Sn": {"isomer_shift_mm_per_s": 1.74, "quadrupole_splitting_mm_per_s": -0.37, "Vzz_1e21_V_per_m2": 4.48, "asymmetry": 0, "Vzz_axis": "along c (along its bonds to Sn and Y)"}}}, "structure": {"cell": {"a": 5.34, "c": 8.587}, "sites": [["Y", "1a", 0, 0, 0], ["V", "6i", 0.5, 0, 0.248], ["Sn", "2e", 0, 0, 0.3384], ["Ge", "2c", "1/3", "2/3", 0], ["Ge", "2d", "1/3", "2/3", 0.5]], "relaxed_in": "r²SCAN", "starting_structure": "a calculated one from the Open Quantum Materials Database"}, "ground_state": {"method": "r²SCAN", "program": "dft", "energy_above_hull_meV_per_atom": 69, "magnetic_order": "none"}, "notes_on_the_results": {"notes": ["By Löwdin's projections, Sn's valence shell holds 1.34 s and 3.01 p electrons, of which the p orbital along the axis of Vzz holds 0.94 electrons, and the two across it 1.03 each on average. These counts move charge from anions to cations, so they compare only between sites with like neighbours, and to about 0.03 electron. In our tests an imbalance of under 0.2 electron followed the gradient poorly. In a few test crystals an s electron was worth about +3.6 mm/s of shift, and a p electron −0.4."]}, "run_times": {"this_property": ["r²SCAN single point with electric field gradients (13 atoms, 1,152 k-points): 25 s on 16 vCPUs (Intel Xeon).", "r²SCAN single point with electric field gradients (13 atoms, 486 k-points): 30 s on 4 vCPUs (Intel Xeon).", "r²SCAN single point (13 atoms, 486 k-points): 44 s on 4 vCPUs (Intel Xeon).", "Together these used 12 vCPU-minutes."]}}